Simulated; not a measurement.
{"material": "amorphous As₂₆S₇₄", "nominal_atomic_percent": {"As": 26.0, "S": 74.0}, "how_its_cells_were_made": "A learned potential (a NEP) cooled 6 melts of about 100 atoms (starting temperature 1200 K) at 0.7 K/ps, under 0.3 GPa, and another, PET-MAD, annealed them. VASP, in r²SCAN+rVV10 without spin, then relaxed each glass's atoms and volume at 0 K. The melts were cooled under a load, which was chosen to bring six trial glasses near their measured densities. So fast a quench leaves more disorder than a real glass has, and the composition may really crystallise or unmix.", "cell": "Number 4 of 6. One cell's values scatter about the glass's.", "atoms_in_the_cell": {"As": 26, "S": 74}, "structure": {"method": "A learned potential's quench, last relaxed in r²SCAN+rVV10 by our DFT code.", "cubic_cell_side_angstrom": 13.925, "positions_angstrom": {"As": [[1.0, 13.66, 4.23], [12.48, 8.53, 3.54], [9.72, 6.47, 11.63], [1.56, 11.14, 10.68], [11.54, 11.55, 13.67], [12.8, 4.91, 12.39], [8.0, 2.26, 13.48], [2.25, 7.03, 9.61], [4.74, 4.74, 5.19], [5.32, 13.42, 11.01], [6.22, 13.81, 4.43], [0.05, 1.59, 11.53], [7.23, 7.66, 8.75], [2.64, 13.12, 1.17], [9.05, 7.5, 6.27], [10.49, 13.47, 5.48], [5.77, 9.28, 3.96], [12.22, 4.65, 3.88], [9.63, 9.14, 12.99], [0.75, 7.8, 12.71], [1.53, 6.42, 2.07], [12.31, 10.44, 6.16], [10.33, 1.15, 10.97], [6.27, 7.05, 12.25], [0.23, 2.78, 5.97], [6.79, 10.74, 10.32]], "S": [[2.49, 12.45, 9.03], [6.8, 7.14, 6.57], [9.32, 3.09, 3.73], [0.99, 1.98, 13.6], [10.97, 3.07, 6.87], [6.46, 12.69, 9.19], [2.9, 0.31, 3.13], [3.2, 0.01, 10.23], [4.05, 4.32, 9.52], [5.62, 9.25, 9.09], [10.6, 12.87, 10.31], [2.73, 8.09, 11.52], [7.04, 1.1, 1.33], [10.33, 7.09, 13.73], [7.02, 7.08, 1.92], [13.81, 12.13, 6.61], [4.34, 6.3, 9.03], [4.64, 12.92, 5.86], [9.02, 8.9, 8.06], [10.71, 4.46, 11.5], [6.03, 2.56, 12.38], [4.71, 2.94, 6.6], [3.19, 3.43, 7.89], [9.26, 9.01, 4.56], [5.32, 7.2, 3.1], [4.19, 9.57, 5.55], [13.05, 8.84, 1.32], [6.23, 3.84, 3.75], [7.77, 5.41, 12.13], [10.27, 7.82, 3.25], [11.14, 4.83, 8.13], [5.19, 11.09, 6.58], [9.25, 12.89, 3.64], [9.85, 10.49, 0.86], [7.58, 12.0, 4.41], [11.93, 1.36, 12.57], [4.05, 0.5, 13.89], [2.92, 4.58, 2.12], [12.52, 12.89, 9.66], [2.66, 8.27, 1.06], [3.04, 3.74, 3.94], [9.26, 5.2, 8.43], [1.87, 7.27, 4.33], [5.35, 3.94, 13.79], [5.9, 13.57, 0.48], [1.63, 1.05, 5.99], [12.5, 1.84, 7.32], [5.1, 11.29, 11.74], [1.08, 5.76, 5.43], [13.68, 12.34, 11.35], [8.71, 0.4, 12.38], [11.93, 6.6, 6.82], [1.37, 5.85, 13.69], [4.61, 5.57, 12.82], [8.06, 4.54, 4.52], [10.57, 4.0, 2.38], [0.66, 0.1, 0.48], [2.16, 8.93, 8.3], [13.39, 10.82, 0.98], [11.56, 9.95, 12.08], [12.24, 10.72, 3.93], [6.71, 8.24, 0.26], [8.75, 0.11, 6.89], [13.17, 5.75, 2.11], [2.75, 9.88, 2.3], [13.31, 2.63, 3.88], [0.09, 3.73, 10.86], [1.49, 11.75, 5.42], [13.92, 6.62, 7.06], [4.69, 10.51, 2.33], [13.21, 6.81, 11.2], [7.53, 1.27, 5.77], [0.5, 9.7, 9.24], [10.51, 11.62, 6.77]]}}, "density": {"method": "The volume that VASP's r²SCAN+rVV10 gave after the learned potential's quench.", "known_error": "It was about 4% under the measured density in 32 chalcogenide glasses and films.", "g_per_cm3": 2.66}, "thermal_conductivity": {"method": "Calculated by the harmonic theory of Allen and Feldman, in r²SCAN+rVV10 without spin, by our plane-wave PAW DFT code. That relaxed the cell's atoms again at its volume, to 0.003 eV/Å, and found its force constants by perturbation theory, at 300 eV and Γ. They were interpolated to 4×4×4 wavevectors, with the long-ranged forces of the Born charges. A mode's diffusivity sums its couplings to the others by the heat flux, and we gave that sum's delta function a Gaussian's standard deviation of 0.57 meV, which is four spacings of the lower half of the modes. The modes have Bose–Einstein statistics, and the structure is frozen at every temperature. Anharmonicity, the long free paths of sound waves, any electrons' heat and a film's interfaces are left out.", "known_error": "It usually reads low, and it failed its check on changes. For about 35 chalcogenide glasses and films at room temperature, it gave a median of about 0.75 of the measured value, and 0.6 to 1.15 for eight in ten. Most bulk selenides read about 0.7, as did Ge₂Sb₂Te₅, the best-measured film, while one laboratory's films and two Te-rich glasses mostly read high. It followed the changes among bulk Ge–Ga–Se glasses, but among like tellurides it did worse than assuming none. Other temperatures are unchecked, and many such glasses soften or crystallise below 600 K.", "cautions": ["Some of these results are doubtful; see the notes after them."], "at_300_k_w_per_m_k": 0.17, "along_x_y_and_z_at_300_k_w_per_m_k": [0.216, 0.159, 0.135], "by_temperature_w_per_m_k": {"100 K": 0.145, "150 K": 0.158, "200 K": 0.165, "250 K": 0.168, "300 K": 0.17, "400 K": 0.172, "500 K": 0.173, "600 K": 0.174}, "notes_on_the_results": {"cautions": ["In this cell, some interpolated modes away from Γ are imaginary, and are left out."]}}, "dielectric_response": {"method": "Perturbation theory in r²SCAN+rVV10 by our DFT code, on one shifted k-point, with the ions' part from the harmonic modes at Γ. One soft mode can dominate that part in a cell.", "known_error": "These weren't checked against measurements, and defect levels in a quenched cell's gap can inflate them. In 99 chalcogenide cells the electronic constant was a median 6% above that of a method in VASP, and the static one 9%.", "electronic_dielectric_constant": 5.76, "static_dielectric_constant": 7.45, "mean_born_charges_e": {"As": 1.81, "S": -0.64}}, "run_times": ["r²SCAN+rVV10 relaxation, perturbation theory with a field and Allen–Feldman sums in our DFT code (100 atoms): 542 s on 16 vCPUs (AMD EPYC)."]}